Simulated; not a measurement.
{"formula": "Na2OsCdH6", "space_group": "P-3m1", "property": "orbital make-up of the electronic states", "method": {"name": "r²SCAN, with Löwdin's projections of the states", "program": "our DFT code", "known_error": "In our tests on 61 crystals, our DFT code and VASP agreed within 0.05 eV on a centre and 1 point on a share nine times in ten, but another choice of orbitals often changes a share by 10 to 60% of itself, and typically moves a centre by 0.1 eV, or by 0.3 for an early metal's d and 0.7 for a metal's p."}, "notes": ["Our DFT code projects the states on free atoms' orbitals, made orthogonal by Löwdin's method, and our own script averages over energy, so counts and shares are approximate.", "A shell's centre is the mean energy of the middle 80% of its filled states, over all its element's atoms, and its marks are the means around their 10% and 90% points. Its count includes its share of the bonds, so a formally empty shell has one too.", "In our tests against measurement (in arXiv:1505.05245 and arXiv:2007.11150), r²SCAN put the d states of Zn and Cd 1.6 to 3.2 eV too high.", "Energies are from the valence-band top, and states are counted down to −12 eV, or −17 for Cd 4d. A shell may have gaps between its marks, so its centre is a mean and needn't be a level. Weight in a distant band can pull a mark far out, and the centre too.", "The shares of the highest filled and the lowest empty state are means over any states that are degenerate with them. Those within 0.3 eV can differ, since a flatter band nearby can outweigh that state.", "These states are calculated without spin–orbit coupling, which would split Os 5d.", "The remaining notes are on the crystal's structure and ground state.", "The gap in r²SCAN is typically 20 to 30% too narrow, by our tests."], "caution": "Some of these results are doubtful; see the notes after them.", "structure": {"cell": {"a": 5.357, "c": 5.255}, "sites": [["Na", "2d", "1/3", "2/3", 0.1306], ["Os", "1a", 0, 0, 0], ["Cd", "1b", 0, 0, 0.5], ["H", "6i", 0.156, 0.844, 0.8259]], "relaxed_in": "r²SCAN", "starting_structure": "a calculated one from the Alexandria database"}, "values": {"filled_shells": {"Os 5d": {"electrons_per_atom": 7.6, "centre_eV": -1.49, "lower_mark_eV": -4.6, "upper_mark_eV": -0.1}, "Cd 4d": {"electrons_per_atom": 10.0, "centre_eV": -8.12, "lower_mark_eV": -8.4, "upper_mark_eV": -7.4}, "H 1s": {"electrons_per_atom": 1.3, "centre_eV": -3.55, "lower_mark_eV": -6.6, "upper_mark_eV": -1.8}}, "shares_within_0.3_eV_of_the_valence_band_top_percent": {"Os 5d": 94, "H 1s": 1, "Cd 4d": 1, "the rest": 4}, "shares_within_0.3_eV_of_the_conduction_band_bottom_percent": {"Os 5d": 28, "H 1s": 19, "the rest": 53}, "shares_of_the_highest_filled_state_percent": {"Os 5d": 97, "Cd 4d": 1, "the rest": 2}, "shares_of_the_lowest_empty_state_percent": {"Os 5d": 31, "H 1s": 19, "the rest": 50}}, "ground_state": {"method": "r²SCAN", "program": "our DFT code", "energy_above_hull_meV_per_atom": 33, "magnetic_order": "none"}, "notes_on_the_results": {"notes": ["The rest of the states lies in shells that aren't named, such as most elements' outer s, or in no orbital, as between the atoms. At the conduction-band bottom it is so large that the named shells are a poor description. Most metals' empty p shells aren't projected on, so their neighbours' counts and shares take in part of that weight."]}, "run_times": {"this_property": ["Our DFT code, r²SCAN single point with density of states (10 atoms, 180 k-points, 1,584-point k-mesh for the density of states): 6 s on 16 vCPUs (Intel Xeon)."]}}